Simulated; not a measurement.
{"formula": "Ge2TeS", "space_group": "P2_1/m", "property": "vacancy", "of": {"defect": "Te vacancy", "charge": 0}, "method": {"name": "r²SCAN supercell, relaxed in a fixed cell", "program": "dft", "known_error": "In 25 pure metals the vacancy's energy was 0.3 eV from the measured one on average and up to 1.1 eV off, and five vacancies other than O's in compounds with a gap were 0.2 to 1.1 eV too low; no alloy or metallic compound was checked, and of magnetic compounds only two oxides, whose O vacancies were 0.3 and 0.9 eV too high."}, "notes": ["Only the neutral defect was calculated, though in a crystal with a gap a charged one may cost less.", "The values leave out spin–orbit coupling."], "caution": "The crystal's structure or ground state is in some doubt; see the notes after the results.", "structure": {"cell": {"a": 5.981, "b": 4.016, "c": 8.498, "beta": 98.33}, "sites": [["Ge", "2e", 0.226, 0.25, 0.4589], ["Ge", "2e", 0.2253, 0.25, 0.9159], ["Te", "2e", 0.7213, 0.25, 0.8564], ["S", "2e", 0.8316, 0.25, 0.3676]], "relaxed_in": "r²SCAN", "starting_structure": "a calculated one from the Alexandria database"}, "values": {"formation_energy_with_its_atom_put_in_its_element_eV": null, "element_as": null, "change_of_net_moment_muB": null}, "ground_state": {"method": "r²SCAN", "program": "dft", "energy_above_hull_meV_per_atom": 106, "magnetic_order": "none"}, "notes_on_the_results": {"notes": ["Its energy isn't settled. Of the 43 atoms over 5.0 Å away, it moves 5 by more than the 0.5 Å that is allowed. The largest such move is Ge's 0.64 Å, so the supercell may be too small for it, or the crystal unstable. The crystal itself has a lower form, into which the defect lets it relax. With the atom put back, the supercell of 64 atoms relaxes to 5 meV per atom under the crystal, or 0.29 eV in all. There Ge has moved furthest, by 0.52 Å, and to within 0.1 Å the space group is P1. In a supercell of 64 atoms that repeats every 12.0 Å, the calculation gave 1.33 eV for the vacancy, against trigonal Te (space group P3_121). The vacancy is set against the supercell relaxed without it, which lies 0.29 eV under the undistorted crystal. A lone vacancy's energy in this crystal may be very different, so nothing here counts as a value. A learned potential (PET-OMat) gave DFT its first guess.", "The remaining notes are on the crystal's structure and ground state.", "Without spin–orbit coupling, a narrow gap in r²SCAN of a compound of Sb, Te, Hg or Tl can be too wide as well as too narrow."]}, "run_times": {"this_property": ["The learned potential PET-OMat, relaxations of a supercell with a vacancy (63 atoms, 1 defect position): 71 s on 16 vCPUs (AMD EPYC).", "r²SCAN relaxation in a fixed cell, 4 runs (9 k-points): from 96 s (63 atoms, 11 steps) to 3.1 min (63 atoms, 15 steps) on 16 vCPUs (Intel Xeon), summing to 8.3 min.", "r²SCAN single point, 9 runs: from 25 s (63 atoms, 9 k-points) to 1.8 min (64 atoms, 32 k-points) on 16 vCPUs, summing to 7.1 min.", "r²SCAN single point, 2 runs (8 atoms): 8 s (72 k-points) and 18 s (256 k-points) on 4 vCPUs (AMD EPYC).", "Together these used 4.4 vCPU-hours.", "Its runs, timed or not, include those on the perfect crystal, but not any shared ones behind its element's energy."]}}